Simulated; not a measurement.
{"formula": "FeIrO5", "space_group": "P-1", "property": "Mössbauer parameters", "of": {"nucleus": "193Ir"}, "method": {"name": "r²SCAN", "program": "dft", "known_error": "These runs use the DFT code's usual PAW data, as the ground state did."}, "notes": ["The hyperfine field rests on the calculated magnetic order, leaves out its orbital and dipolar parts, which can be as large, and isn't given as a value. It has hardly been tested at this nucleus, and may be several times off.", "Spin–orbit coupling is left out, which can move the gradients at and beside Ir. In our tests it moved some heavy elements' by next to nothing, and Bi's in Bi₂Se₃ by over half.", "The gradients are those of the magnetic state, whose order, uneven filling of the orbitals or slight distortion can give a site a gradient or an asymmetry that the structure's symmetry forbids.", "The gradient at Ir depends on how its open d shell is filled, which spin–orbit coupling, left out here, can change. In our tests on four salts of Fe with nearly degenerate d orbitals, the splittings were mostly 1.6 to 3 times too large.", "Where the asymmetry is near 1, the signs and Vzz's axis say little.", "The remaining notes are on the crystal's structure and ground state.", "The magnetic orders were compared without spin–orbit coupling, which is strong on Ir, and can change which is lowest.", "r²SCAN+U can choose the wrong magnetic order, or give one to a crystal that really has none."], "caution": "The crystal's structure or ground state is in some doubt; see the notes after the results.", "structure": {"cell": {"a": 5.017, "b": 5.163, "c": 6.961, "alpha": 108.87, "beta": 96.81, "gamma": 106.89}, "sites": [["Fe", "2i", 0.4787, 0.263, 0.776], ["Ir", "1a", 0, 0, 0], ["Ir", "1g", 0, 0.5, 0.5], ["O", "2i", 0.1533, 0.8574, 0.7546], ["O", "2i", 0.1539, 0.3061, 0.6312], ["O", "2i", 0.2227, 0.875, 0.1462], ["O", "2i", 0.3264, 0.3284, 0.0389], ["O", "2i", 0.3467, 0.661, 0.4403]], "relaxed_in": "r²SCAN+U (U = 2.5 eV on Fe)", "starting_structure": "a calculated one from the Alexandria database"}, "values": {"sites": {"Ir1": {"isomer_shift_mm_per_s": 1.07, "quadrupole_splitting_mm_per_s": -1.97, "Vzz_1e21_V_per_m2": -11.6, "asymmetry": 0.82, "Vzz_axis": "at 76° to its shortest bond (to O)", "contact_hyperfine_field_T": null}, "Ir2": {"isomer_shift_mm_per_s": 1.4, "quadrupole_splitting_mm_per_s": 3.05, "Vzz_1e21_V_per_m2": 19.5, "asymmetry": 0.33, "Vzz_axis": "at 83° to its shortest bond (to O)", "contact_hyperfine_field_T": null}}, "mean_isomer_shift_mm_per_s": 1.24}, "ground_state": {"method": "r²SCAN+U", "program": "dft", "energy_above_hull_meV_per_atom": 175, "magnetic_order": "ferrimagnetic"}, "notes_on_the_results": {"notes": ["The parameters are for atoms at rest. Velocities are for the γ ray of 73 keV. They are calculated without the U, on the structure and in the magnetic order that r²SCAN+U gave. The splitting has the sign of eQVzz, for the ground level's tabulated quadrupole moment Q of +751 mb (Stone, IAEA, INDC(NDS)-0833, 2021). A site's number counts its element's sites in the structure's order.", "At Ir1 the calculation gives a contact hyperfine field of +43.3 T, counted as positive along the crystal's net spin moment.", "At Ir2 the calculation gives a contact hyperfine field of +57.0 T, counted as positive along the crystal's net spin moment.", "By Löwdin's projections in the DFT code, Ir1's d orbitals hold 6.55 electrons, and dxy + dx²−y² − (dxz + dyz)/2 − dz² is −0.07, with z along the axis of Vzz; Ir2's d orbitals hold 6.47 electrons, and dxy + dx²−y² − (dxz + dyz)/2 − dz² is −0.22, with z along the axis of Vzz. These counts move charge from anions to cations, so they compare only between sites with like neighbours, and to about 0.03 electron. A positive imbalance makes Vzz more positive, but uneven p orbitals, which aren't counted, often outweigh it.", "The isomer shift is against Ir metal, from the density at the nucleus by a straight line that is fitted to the measured shifts of 7 sites. So few sites make the known error itself unsure, and five of them are complex ions, which we calculated in salts of our own choice.", "The remaining notes are on the crystal's structure and ground state.", "The crystal's relaxation moved far from the starting structure.", "The crystal's relaxation began in space group C2/c with 14 atoms in the primitive cell, and didn't keep that symmetry.", "The electrons with a U may settle in several states, and this is the lowest that a search found in this cell.", "The crystal comes out as a metal with its U, which suits insulators: a U favours moments, and an order of charges or orbitals that would open a gap can be missed."]}, "run_times": {"this_property": ["r²SCAN single point with electric field gradients (14 atoms, 1,352 k-points, spin-polarised): 2.9 min on 16 vCPUs (Intel Xeon).", "r²SCAN single point with electric field gradients on a coarser k-mesh as a check (14 atoms, 600 k-points, spin-polarised): 97 s on 16 vCPUs (Intel Xeon).", "r²SCAN single point (14 atoms, 60 k-points, spin-polarised): 46 s on 4 vCPUs (AMD EPYC).", "r²SCAN single point, 2 runs (14 atoms, 600 k-points, spin-polarised): 94 s to 2.0 min each on 16 vCPUs (AMD EPYC).", "Together these used 2.2 vCPU-hours."]}}